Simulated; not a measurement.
{"formula": "LaZn2PN4", "space_group": "I-42m", "property": "Seebeck coefficient against doping and temperature", "of": {"carriers": "holes"}, "method": {"name": "Boltzmann equation at a constant relaxation time, on r²SCAN's bands with spin–orbit coupling", "program": "The DFT code and BoltzTraP2 26.3.1", "known_error": "In our only tests with gaps over 1 eV in r²SCAN, on three oxides and TiCoSb, whose gaps reach 2.2 eV, it fell short of all 14 measured coefficients, typically by a third."}, "notes": ["BoltzTraP2 interpolated the bands from 224 k-points that symmetry leaves distinct, and misses further points near the edges by about 1 meV.", "Each mass is that of one parabolic band with as many holes and the same conductivity or Seebeck coefficient.", "The values without an axis are for grains of all orientations side by side.", "While one sign of carrier conducts, the coefficient depends on how the relaxation time changes with energy, and not on its length. The second set of values has scattering in proportion to the density of states, which in doped crystals missed measurements by more, nearly always falling short, and sometimes had the wrong sign.", "Doping only moves the Fermi level in the static crystal's bands, which is crude at 10²¹ per cm³. Phonon drag and polarons are left out, and whether the crystal can be so doped or so heated isn't calculated.", "The remaining notes are on the crystal's structure and ground state.", "The gap in r²SCAN is typically 20 to 30% too narrow, by our tests."], "caution": "Some of these results are doubtful; see the notes after them.", "structure": {"cell": {"a": 5.23, "c": 6.98}, "sites": [["La", "2a", 0, 0, 0], ["Zn", "4d", 0, 0.5, 0.25], ["P", "2b", 0, 0, 0.5], ["N", "8i", 0.1849, 0.1849, 0.3655]], "relaxed_in": "r²SCAN", "starting_structure": "a calculated one from the Alexandria database"}, "values": {"net_doping_per_cm3": [1e+18, 1e+19, 1e+20, 1e+21], "seebeck_coefficient_microvolt_per_K": {"300 K": [548, 352, 181, 108], "600 K": [710, 513, 324, 171], "900 K": [786, 587, 392, 208]}, "seebeck_coefficient_with_scattering_by_density_of_states_microvolt_per_K": {"300 K": [474, 278, 102, 6], "600 K": [582, 385, 194, 51], "900 K": [663, 465, 270, 104]}, "seebeck_coefficient_by_axis_microvolt_per_K": {"a": {"300 K": [548, 352, 180, 105], "600 K": [707, 510, 320, 168], "900 K": [782, 584, 388, 206]}, "c": {"300 K": [548, 353, 183, 112], "600 K": [716, 519, 330, 176], "900 K": [791, 592, 396, 212]}}, "conductivity_over_relaxation_time_1e18_per_ohm_m_s": {"300 K": [0.031, 0.31, 3.0, 26], "600 K": [0.026, 0.26, 2.6, 22], "900 K": [0.021, 0.21, 2.1, 19]}, "conductivity_over_relaxation_time_by_axis_1e18_per_ohm_m_s": {"a": {"300 K": [0.03, 0.3, 2.9, 24], "600 K": [0.025, 0.25, 2.4, 21], "900 K": [0.02, 0.2, 1.9, 17]}, "c": {"300 K": [0.034, 0.34, 3.2, 29], "600 K": [0.029, 0.29, 2.8, 26], "900 K": [0.024, 0.24, 2.4, 22]}}, "fermi_level_below_the_valence_band_top_eV": {"300 K": [-0.1, -0.03, 0.04, 0.16], "600 K": [-0.27, -0.15, -0.02, 0.13], "900 K": [-0.48, -0.3, -0.12, 0.07]}, "conductivity_mass_in_electron_masses": {"300 K": [0.9, 0.9, 0.93, 1.1], "600 K": [1.1, 1.1, 1.1, 1.3], "900 K": [1.3, 1.3, 1.4, 1.5]}, "seebeck_mass_in_electron_masses": {"300 K": [1.5, 1.5, 1.8, 3.9], "600 K": [2.7, 2.7, 2.9, 3.7], "900 K": [3.2, 3.2, 3.2, 3.4]}, "highest_power_factor_over_relaxation_time_1e10_W_per_m_K2_s": {"300 K": 30, "600 K": 66, "900 K": 82}, "doping_at_that_power_factor_per_cm3": {"300 K": 1e+21, "600 K": 1e+21, "900 K": 1e+21}, "seebeck_coefficient_at_that_power_factor_microvolt_per_K": {"300 K": 108, "600 K": 171, "900 K": 208}, "gap_of_these_bands_eV": 2.28}, "ground_state": {"method": "r²SCAN", "program": "dft", "energy_above_hull_meV_per_atom": 0, "magnetic_order": "none"}, "notes_on_the_results": {"notes": ["The bands have a gap of 2.28 eV, against a gap of 2.28 eV without spin–orbit coupling. r²SCAN puts empty f bands too low and filled ones too high, so these results would be unreliable if the narrow f bands of La lay near a band edge, which this calculation doesn't tell.", "Within 0.3 eV of their top, the valence bands have maxima at the zone-boundary point k = (0.5, 0.5, 0) (2 valleys), at the zone-boundary point k = (0.5, 0, 0.5) (4 valleys, 0.12 eV lower) and at a point near k = (0.13, 0.13, 1) (4 valleys, 0.16 eV lower). Here k is in the reciprocal axes of the conventional cell. Valleys with a barrier of under 15 meV between them count as one.", "The highest power factor is sought among the dopings of 10¹⁷ to 10²¹ per cm³ that give the coefficient the carriers' own sign, and leave the Fermi level within 0.5 eV of the gap. At 300, 600 and 900 K it is still rising at one of those limits."]}, "run_times": {"this_property": ["r²SCAN+SOC single point with band energies, 3 runs (8 atoms, 5×5×5 k-mesh): from 8 s (bands at 46 k-points) to 14 s (bands at 172 k-points) on 16 vCPUs (AMD EPYC), summing to 30 s.", "BoltzTraP2, band interpolation and Boltzmann transport (8 atoms, 8 bands, 224 irreducible k-points): 8 s on 4 vCPUs (Intel Xeon).", "BoltzTraP2, band interpolation and search for valleys (8 atoms, 8 bands, 224 irreducible k-points): 3 s on 4 vCPUs (Intel Xeon).", "Together these used 8.7 vCPU-minutes."]}}